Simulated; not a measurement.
{"formula": "Zr5Al2Sn", "space_group": "I4/mcm", "property": "plasma frequency and Fermi velocity", "method": {"name": "r²SCAN", "program": "The DFT code and BoltzTraP2 26.3.1", "known_error": "In our tests on 28 metals, its plasma frequencies missed the measured ones by 13% in the median and were mostly too high, most of all in the magnets Fe and FeSn, at 1.7 and 2.6 times the measured."}, "notes": ["BoltzTraP2 interpolated the bands from 1272 irreducible k-points. The sums over the Fermi surface are at 300 K, without spin–orbit coupling, averaged over magnetic domains. The plasma frequency is Drude's, unscreened. All electrons are taken to have one mean free path λ, which isn't calculated. Correlations that make electrons heavier are left out.", "These are the figures of the magnetic order that is given, and can change much with that order.", "The remaining notes are on the crystal's structure and ground state.", "r²SCAN can give a metal moments that are too large, or that the real one lacks, and can choose the wrong order."], "caution": "The crystal's structure or ground state is in some doubt; see the notes after the results.", "values": {"plasma_frequency_eV": 2.41, "rms_fermi_velocity_1e5_m_per_s": 2.61, "resistivity_times_mean_free_path_1e-16_ohm_m2": 23.5, "lowest_plasma_frequency_eV": 2.29, "highest_plasma_frequency_eV": 2.46, "resistivity_times_mean_free_path_along_best_axis_1e-16_ohm_m2": 22.5, "resistivity_times_mean_free_path_along_worst_axis_1e-16_ohm_m2": 25.8, "spin_polarisation_of_current_percent": 5}, "structure": {"cell": {"a": 7.416, "c": 12.484}, "sites": [["Zr", "4c", 0, 0, 0], ["Zr", "16l", 0.1606, 0.6606, 0.1512], ["Al", "8h", 0.3678, 0.8678, 0], ["Sn", "4a", 0, 0, 0.25]], "relaxed_in": "r²SCAN", "starting_structure": "a calculated one from the Alexandria database"}, "ground_state": {"method": "r²SCAN", "program": "dft", "energy_above_hull_meV_per_atom": 50, "magnetic_order": "ferromagnetic", "kind_of_order_is_decided_in_this_method": false}, "notes_on_the_results": {"notes": ["The plasma frequency is 2.46 eV in the ab plane and 2.29 along c, with a root mean square of 2.41.", "The resistivity times λ is 22.5 × 10⁻¹⁶ Ω m² in the ab plane and 25.8 along c, with a harmonic mean of 23.5.", "The mean plasma frequency is 1.74 eV for the majority spin and 1.66 eV for the minority spin, which add in squares. In these sums the two spins have 0.35 and 0.34 states per eV and atom, with root-mean-square velocities of 2.65 and 2.57 × 10⁵ m/s. With one relaxation time, the current's spin polarisation is 5%, in favour of the majority spin.", "The remaining notes are on the crystal's structure and ground state.", "The magnetic order is undecided, since the lowest states are too close to rank with confidence.", "In its magnetic order, a distortion strains the crystal by up to 0.3% and shifts atoms by up to 0.09 Å, which is averaged out in the structure that is given."]}, "run_times": {"this_property": ["r²SCAN single point with band energies, 8 runs (16 atoms, 256 k-points, spin-polarised): from 50 s (bands at 72 k-points) to 2.2 min (bands at 320 k-points) on 16 vCPUs (AMD EPYC), summing to 14 min.", "BoltzTraP2, band interpolation and Boltzmann transport, 4 runs (16 atoms): from 6 s (21 bands, 72 irreducible k-points) to 12 s (22 bands, 1,272 irreducible k-points) on 4 vCPUs (AMD EPYC), summing to 33 s.", "Together these used 3.8 vCPU-hours."]}}